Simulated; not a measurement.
{"formula": "CrI3", "space_group": "R-3", "property": "relaxed structure and formation energy", "method": {"name": "r²SCAN+U+rVV10 (U = 1 eV on Cr)", "program": "our DFT code", "known_error": "On oxides and halides with a U in our tests, it missed measured formation enthalpies by 0.03 eV per atom and volumes by 2% on average. Its competing phases and elements may have used any of our builds. Put on one zero, their energies agreed within 0.13 meV per atom in nine of ten, but about one magnetic run in fifty ended in another state."}, "notes": ["The values with spin–orbit coupling rest on a further run, with no atom moved and the spins started along c. All the others leave it out. In our tests on six compounds, our DFT code and VASP differed by 0.01 eV per atom on average in the coupling's effect on the formation energy.", "The hull is built from a list of measured and predicted phases of these elements, in the same method. Most of those were relaxed by a learned potential and then loosely by DFT, which in a few left the potential's cell as it was.", "The energies of the metals with a U, and of O₂, F₂ and Cl₂, each have a shift that is fitted to measured formation enthalpies.", "The formation energy is relative to Cr's fitted energy and solid I₂.", "In our tests on five chlorides and bromides, the gap in r²SCAN with a U was up to 1.5 eV too narrow.", "With spin–orbit coupling a gap in r²SCAN+U+rVV10 is usually too narrow, so it needn't be nearer the real one than the gap without.", "r²SCAN+U+rVV10 can choose the wrong magnetic order, or give one to a crystal that really has none."], "caution": "Some of these results are doubtful; see the notes after them.", "values": {"formation_energy_eV_per_atom": -0.567, "energy_above_hull_meV_per_atom": 0, "band_gap_eV": 1.19, "gap_is_direct": false, "least_direct_gap_eV": 1.32, "density_g_per_cm3": 5.23, "volume_Å3_per_atom": 34.35, "magnetic_order": "ferromagnetic", "kind_of_order_is_decided_in_this_method": true, "net_moment_μB_per_formula_unit": 3.0, "formation_energy_with_spin_orbit_eV_per_atom": -0.554, "band_gap_with_spin_orbit_eV": 0.82, "dimensions_of_bonding": 2, "is_polar": false, "nearest_neighbours_Å": {"Cr–I": 2.74}, "neighbours": {"Cr": "6 I at 2.74 Å [CrI₆ octahedron, angles 86 to 93°]", "I": "2 Cr at 2.74 Å (94° apart)"}, "shortest_distances_of_other_pairs_Å": {"Cr–Cr": 3.99}, "lowest_mixture_of_other_formulas": [{"formula": "CrI2", "space_group": "C2/m", "share_of_atoms": 0.75, "formation_energy_eV_per_atom": -0.569, "structure_is_from": "the Materials Project"}, {"formula": "I2", "share_of_atoms": 0.25}], "energy_above_that_mixture_meV_per_atom": -140}, "measured": ["Measured on CrI3 (hexagonal): density 5.32 g/cm³.", "Measured on CrI3 (phase not stated): density 5.32 g/cm³ (298 K).", "Measured: formation enthalpy -205 kJ/mol (trigonal).", "Measured on CrI3 (R-3): optical gap 1.5 eV (film, 1 layer, differential reflectance).", "Measured on CrI3 (R-3): optical gap 1.51 eV (film, 2 layers, 10 K, transmission absorption spectroscopy).", "Measured: saturation moment per atom 0.775 μB (BiI3 type).", "Measured: saturation moment per atom 0.75 μB (SQUID magnetometry)."], "structure": {"cell": {"a": 6.914, "c": 19.917}, "sites": [["Cr", "6c", 0, 0, 0.1663], ["I", "18f", 0.0014, 0.3518, 0.4212]], "relaxed_in": "r²SCAN+U+rVV10 (U = 1 eV on Cr)", "before_relaxation": {"source": "a calculated one from the Open Quantum Materials Database", "space_group": "R-3", "cell": {"a": 6.978, "c": 20.581}, "sites": [["Cr", "6c", 0, 0, 0.1664], ["I", "18f", 0.0009, 0.358, 0.4241]]}}, "notes_on_the_results": {"notes": ["DFT reaches this structure both by itself and after a learned potential has taken the relaxation's first steps. No distortion of lower symmetry was looked for, except any that an order of spins or orbitals brings, so the crystal may be unstable against one.", "Through its 6 I, Cr shares edges with 3 Cr.", "The strongest bonds, judged by their lengths, form layers, and the shortest contact between those is I–I at 4.16 Å.", "Another structure of this formula, one built by analogy with a form of CrCl₃, in space group C2/m, lies 1 meV per atom above the crystal, which counts as a tie, and has nearly the same volume.", "Occupations of the d shells' natural orbitals, out of 1 for each spin, with U = 1 eV on Cr: Cr, majority 0.99 × 3, 0.53 × 2 and minority 0.24 × 2, 0.06 × 3.", "The band gap is indirect, from Γ to the zone-boundary point k = (0, 0, 1.5). Both edges of the gap belong to the majority spin. The least direct gap within one spin lies at the zone-boundary point k = (0, 0, 1.5). Here k is in the reciprocal axes of the conventional cell."]}, "run_times": {"relaxation_and_ground_state": ["Our DFT code, r²SCAN+U+rVV10 single point, 5 runs (8 atoms, spin-polarised): from 10 s (4×4×4 k-mesh, light settings) to 14 s (50 k-points, light settings) on 4 vCPUs (AMD EPYC), summing to 61 s.", "Our DFT code, r²SCAN+U+rVV10 single point, 7 runs (spin-polarised, light settings): from 7 s (16 atoms, 25 k-points) to 18 s (16 atoms, 32 k-points) on 16 vCPUs (AMD EPYC), summing to 77 s.", "Our DFT code, r²SCAN+U+rVV10 relaxation, 6 runs (spin-polarised): from 7 s (8 atoms, 25 k-points, 4 steps) to 29 s (32 atoms, 49 k-points, 2 steps) on 16 vCPUs (AMD EPYC), summing to 1.7 min.", "Our DFT code, r²SCAN+U+rVV10 single point with band energies, 2 runs (8 atoms, 196 k-points, spin-polarised): 9 s (bands at 7 k-points) and 12 s (bands at 41 k-points) on 16 vCPUs (AMD EPYC).", "Our DFT code, r²SCAN+U+rVV10 single point with band energies (8 atoms, 25 k-points, bands at 14 k-points, spin-polarised): 13 s on 4 vCPUs (AMD EPYC).", "Our DFT code, r²SCAN+U+rVV10+SOC single point with band energies, 2 runs (8 atoms, 25 k-points): 43 s (bands at 14 k-points) and 2.7 min (with a search for the band edges over many further k-points) on 16 vCPUs (AMD EPYC).", "Together these used 1.9 vCPU-hours."]}}